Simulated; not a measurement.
{"formula": "WPt2", "space_group": "Immm", "property": "a calculation that gave no result", "of": {"calculation": "a core-hole calculation", "settings": {"element": "W"}}, "method": {"name": "a core-hole calculation, for the crystal as relaxed in r²SCAN", "program": "VASP 6.6.1"}, "structure": {"cell": {"a": 2.773, "b": 3.954, "c": 8.3}, "sites": [["W", "2a", 0, 0, 0], ["Pt", "4i", 0, 0, 0.3369]], "relaxed_in": "r²SCAN", "starting_structure": "a calculated one from the Materials Project"}, "ground_state": {"method": "r²SCAN", "program": "our DFT code", "energy_above_hull_meV_per_atom": 0, "magnetic_order": "none"}, "notes_on_the_results": {"notes": ["The electrons did not reach self-consistency."]}, "run_times": {"this_calculation": ["VASP, r²SCAN ground state with its core levels (3 atoms, 4,608 k-points): 2.1 min on 16 vCPUs (AMD EPYC).", "VASP, r²SCAN ΔSCF core-level binding energy from a ground state and a core-hole run, with its SCF unconverged (27 atoms, 72 k-points): 1.7 h on 16 vCPUs (AMD EPYC).", "Together these used 28 vCPU-hours."]}}